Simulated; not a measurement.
{"formula": "YMgCu2", "space_group": "Amm2", "property": "electric field gradients and quadrupole couplings", "method": {"name": "r²SCAN", "program": "dft", "known_error": "In our tests on 74 crystals, 83 quadrupole couplings of various elements lay typically 10% from the measured ones, and within 25% four times in five, though small ones can be far off."}, "notes": ["The gradients are for atoms at rest. Vzz is the tensor's principal value of largest size. A coupling is the size of eQVzz/h, for the isotope's tabulated quadrupole moment Q (Stone, IAEA, INDC(NDS)-0833, 2021). A site's number counts its element's sites in the structure's order."], "caution": "Some of these results are doubtful; see the notes after them.", "structure": {"cell": {"a": 4.033, "b": 3.757, "c": 10.185}, "sites": [["Y", "2a", 0, 0, 0], ["Mg", "2b", 0.5, 0, 0.2894], ["Cu", "2a", 0, 0, 0.7185], ["Cu", "2b", 0.5, 0, 0.5859]], "relaxed_in": "r²SCAN", "starting_structure": "a calculated one from the Alexandria database"}, "values": {"sites": {"Y": {"Vzz_1e21_V_per_m2": -3.33, "asymmetry": 0.29}, "Mg": {"Vzz_1e21_V_per_m2": -0.42, "asymmetry": 0.22, "isotope": "25Mg", "quadrupole_coupling_size_MHz": 2.03, "highest_NQR_line_MHz": 0.602}, "Cu1": {"Vzz_1e21_V_per_m2": -2.98, "asymmetry": 0.07, "Vzz_axis": "along a", "isotope": "63Cu", "quadrupole_coupling_size_MHz": 15.9, "highest_NQR_line_MHz": 7.94}, "Cu2": {"Vzz_1e21_V_per_m2": 4.12, "asymmetry": 0.03, "Vzz_axis": "along b", "isotope": "63Cu", "quadrupole_coupling_size_MHz": 21.9, "highest_NQR_line_MHz": 11.0}}}, "ground_state": {"method": "r²SCAN", "program": "dft", "energy_above_hull_meV_per_atom": 69, "magnetic_order": "none"}, "notes_on_the_results": {"notes": ["By Löwdin's projections, Cu1's d orbitals hold 9.78 electrons, and dxy + dx²−y² − (dxz + dyz)/2 − dz² is −0.02, with z along the axis of Vzz; Cu2's d orbitals hold 9.75 electrons, and dxy + dx²−y² − (dxz + dyz)/2 − dz² is 0.00, with z along the axis of Vzz. These counts move charge from anions to cations, so they compare only between sites with like neighbours, and to about 0.03 electron. A positive imbalance makes Vzz more positive, but uneven p orbitals, which aren't counted, often outweigh it.", "At Y and Mg, a coarser mesh of k-points may change the gradient by up to a quarter, or by 0.04 × 10²¹ V/m² where it is small.", "The remaining notes are on the crystal's structure and ground state.", "Another structure of this formula, one built by analogy with a form of CeMgCu₂, in space group P6_3/mmc, lies 49 meV per atom below the crystal."]}, "run_times": {"this_property": ["r²SCAN single point with electric field gradients, 2 runs (4 atoms): 26 s (4,992 k-points) and 49 s (12,800 k-points) on 16 vCPUs (Intel Xeon).", "r²SCAN single point (4 atoms, 3,024 k-points): 90 s on 4 vCPUs (Intel Xeon).", "Together these used 26 vCPU-minutes."]}}